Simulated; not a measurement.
{"formula": "Mg2MnTaO6", "space_group": "P1", "property": "band gap and magnetic moments under pressure", "method": {"name": "r²SCAN+U (U = 1.7 eV on Mn), from cells of slightly less and more volume with the shape and atoms relaxed, at 0 K", "program": "dft", "known_error": "In our tests of r²SCAN on nine mostly stiff crystals without moments, the gap's dE/d ln V was on average 1.0 eV from the measured one and its dE/dP 7 meV per GPa, though a soft crystal's error per GPa can be many times that, and those tests say nothing of a magnet's slopes."}, "notes": ["The slopes leave out spin–orbit coupling, which can change them.", "The remaining notes are on the crystal's structure and ground state.", "In our tests on oxides, the gap in r²SCAN with a U missed measured ones by 0.5 eV on average, and was about as often too wide as too narrow.", "r²SCAN+U can choose the wrong magnetic order, or give one to a crystal that really has none."], "caution": "The crystal's structure or ground state is in some doubt; see the notes after the results.", "values": {"gap_slope_with_pressure_meV_per_GPa": -15.0, "gap_slope_with_log_volume_eV": 2.51, "least_direct_gap_slope_with_log_volume_eV": 2.42, "log_moment_slope_with_log_volume": 0.2, "hydrostatic_bulk_modulus_GPa": 168}, "structure": {"cell": {"a": 5.047, "b": 5.168, "c": 5.405, "alpha": 62.71, "beta": 89.7, "gamma": 61.67}, "sites": [["Mg", "1a", 0, 0, 0], ["Mg", "1a", 0.4957, 0.9979, 0.507], ["Mn", "1a", 0.2809, 0.429, 0.8741], ["Ta", "1a", 0.7842, 0.4231, 0.3769], ["O", "1a", 0.073, 0.2521, 0.1678], ["O", "1a", 0.1808, 0.2471, 0.6768], ["O", "1a", 0.4099, 0.5234, 0.1594], ["O", "1a", 0.5608, 0.526, 0.669], ["O", "1a", 0.7065, 0.8772, 0.2028], ["O", "1a", 0.8854, 0.9477, 0.6644]], "relaxed_in": "r²SCAN+U (U = 1.7 eV on Mn)", "starting_structure": "a calculated one from the Alexandria database"}, "ground_state": {"method": "r²SCAN+U", "program": "dft", "energy_above_hull_meV_per_atom": 44, "band_gap_eV": 1.14, "band_gap_with_spin_orbit_eV": 1.14, "magnetic_order": "ferromagnetic", "kind_of_order_is_decided_in_this_method": false}, "notes_on_the_results": {"notes": ["With 2% less and more volume (steps of 0.02 in ln V), and the shape and atoms relaxed, in the same magnetic order, the pressure changes by +3.53 and −3.18 GPa, which is a bulk modulus of 168 GPa. Each 1% of volume changes a by 0.23%, b by 0.34% and c by 0.26%, and the angles too.", "The r²SCAN+U gap changes by −50 meV when squeezed and by +50 meV when stretched, so dE/d ln V is 2.51 eV and dE/dP is −15.0 meV per GPa.", "The least direct gap changes by −50 meV when squeezed and by +47 meV when stretched, so its dE/d ln V is 2.42 eV and its dE/dP is −14.4 meV per GPa.", "The integral of the spin density's size, which is 0.43 μB per atom, changes by −0.38% when squeezed and by +0.41% when stretched, so d ln m/d ln V is 0.20. The net moment doesn't change.", "The remaining notes are on the crystal's structure and ground state.", "The magnetic order is undecided, since the lowest states are too close to rank with confidence.", "The gap depends on the order: in r²SCAN+U and on the same k-points, another state, with opposed spins and no net moment, has a gap that is 0.42 eV wider."]}, "run_times": {"this_property": ["r²SCAN+U relaxation in a fixed cell, 9 runs (10 atoms, 392 k-points, spin-polarised): from 31 s (1 step) to 90 s (6 steps) on 16 vCPUs (AMD EPYC), summing to 9.8 min.", "r²SCAN+U single point with band energies, 3 runs (10 atoms, 392 k-points, spin-polarised): from 26 s (bands at 158 k-points) to 34 s (bands at 128 k-points) on 16 vCPUs (AMD EPYC), summing to 91 s.", "Together these used 3.0 vCPU-hours."]}}